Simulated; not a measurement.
{"formula": "CrTiVO6", "space_group": "P4_2nm", "property": "band gap and magnetic moments under pressure", "method": {"name": "r²SCAN+U (U = 1 eV on Cr, 1.4 eV on Ti and 1 eV on V), from cells of slightly less and more volume with the shape and atoms relaxed, at 0 K", "program": "dft", "known_error": "In our tests of r²SCAN on nine mostly stiff crystals without moments, the gap's dE/d ln V was on average 1.0 eV from the measured one and its dE/dP 7 meV per GPa, though a soft crystal's error per GPa can be many times that, and those tests say nothing of a magnet's slopes."}, "notes": ["The remaining notes are on the crystal's structure and ground state.", "In our tests on oxides, the gap in r²SCAN with a U missed measured ones by 0.5 eV on average, and was about as often too wide as too narrow.", "r²SCAN+U can choose the wrong magnetic order, or give one to a crystal that really has none."], "caution": "Some of these results are doubtful; see the notes after them.", "values": {"gap_slope_with_pressure_meV_per_GPa": -15.0, "gap_slope_with_log_volume_eV": 3.33, "least_direct_gap_slope_with_log_volume_eV": null, "log_moment_slope_with_log_volume": 0.24, "hydrostatic_bulk_modulus_GPa": 222}, "structure": {"cell": {"a": 4.545, "c": 8.716}, "sites": [["Cr", "2a", 0, 0, 0], ["Ti", "2a", 0, 0, 0.3275], ["V", "2a", 0, 0, 0.6636], ["O", "4c", 0.1932, 0.1932, 0.511], ["O", "4c", 0.1927, 0.1927, 0.8279], ["O", "4c", 0.2019, 0.2019, 0.1706]], "relaxed_in": "r²SCAN+U (U = 1 eV on Cr, 1.4 eV on Ti and 1 eV on V)", "starting_structure": "a calculated one from the Alexandria database"}, "ground_state": {"method": "r²SCAN+U", "program": "dft", "energy_above_hull_meV_per_atom": 52, "band_gap_eV": 0.74, "magnetic_order": "ferromagnetic"}, "notes_on_the_results": {"notes": ["With 2% less and more volume (steps of 0.02 in ln V), and the shape and atoms relaxed, in the same magnetic order, the pressure changes by +4.69 and −4.19 GPa, which is a bulk modulus of 222 GPa. Each 1% of volume changes a by 0.39% and c by 0.21%.", "The r²SCAN+U gap changes by −66 meV when squeezed and by +68 meV when stretched, so dE/d ln V is 3.33 eV and dE/dP is −15.0 meV per GPa.", "The least direct gap changes by −64 meV when squeezed and by +18 meV when stretched. Those make no single slope. The squeezed side alone gives a dE/d ln V of 3.21 eV and the stretched side 0.90, and neither counts as a result.", "The integral of the spin density's size, which is 0.38 μB per atom, changes by −0.47% when squeezed and by +0.50% when stretched, so d ln m/d ln V is 0.24. The net moment doesn't change.", "A small strain leads to a lower energy, so the structure may be unstable, and these results are for it with its symmetry kept."]}, "run_times": {"this_property": ["r²SCAN+U relaxation in a fixed cell, 5 runs (18 atoms, 192 k-points, spin-polarised): from 16 s (1 step) to 39 s (6 steps) on 16 vCPUs (AMD EPYC), summing to 2.3 min.", "r²SCAN+U single point with band energies, 3 runs (18 atoms, 192 k-points, bands at 33 k-points, spin-polarised): 17 to 19 s each on 16 vCPUs (AMD EPYC), summing to 54 s.", "Together these used 52 vCPU-minutes."]}}